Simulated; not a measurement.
{"formula": "LaRhPF", "space_group": "P4/nmm", "property": "Bader charges", "method": {"name": "r²SCAN, with Bader's analysis of the density", "program": "our DFT code", "known_error": "In our tests on over 100 crystals, our DFT code's and VASP's mean charges of an element differed by 0.01 e in the median, and by about 0.3 e at most, in perchlorates, where our DFT code's match a calculation with all the electrons."}, "notes": ["A Bader charge is not an oxidation state: in a salt it's usually smaller, and in an alloy it also counts how the atoms share the space.", "Our own script averages the atoms' charges, and gives any maximum of the density on a bond between two like atoms of a non-metal or metalloid to those atoms.", "Electrons between the atoms, as in an electride, count as an atom's unless the density has a maximum there."], "values": {"mean_charges_e": {"La": 1.84, "Rh": -0.28, "P": -0.72, "F": -0.84}, "mean_basin_volumes_Å3": {"La": 19.6, "Rh": 15.9, "P": 19.2, "F": 12.8}}, "structure": {"origin_choice": 2, "cell": {"a": 3.924, "c": 8.767}, "sites": [["La", "2c", 0.25, 0.25, 0.3106], ["Rh", "2a", 0.75, 0.25, 0], ["P", "2c", 0.25, 0.25, 0.8457], ["F", "2b", 0.75, 0.25, 0.5]], "relaxed_in": "r²SCAN", "starting_structure": "a calculated one from the Alexandria database"}, "ground_state": {"method": "r²SCAN", "program": "our DFT code", "energy_above_hull_meV_per_atom": 28, "magnetic_order": "none"}, "run_times": {"this_property": ["Our DFT code, r²SCAN single point with Bader charges (8 atoms, 648 k-points): 23 s on 4 vCPUs (AMD EPYC)."]}}